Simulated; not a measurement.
{"formula": "MgAl2O4", "space_group": "R3m", "property": "effective masses", "method": {"name": "r²SCAN without spin–orbit coupling or phonons, as the bare bands' conductivity masses, averaged over each edge's carriers at 300 K", "program": "The DFT code and BoltzTraP2 26.3.1", "known_error": "We have no test on bands as narrow as its holes', whose masses depend strongly on the functional, and whose real carriers often hop as small polarons, while in our tests the electrons' masses of 12 semiconductors were 8% off HSE06's."}, "notes": ["A carrier's mass is the harmonic mean over directions.", "The distance to the next band is the least at one k-point, among the states within 0.1 eV of the edge.", "The remaining notes are on the crystal's structure and ground state.", "The gap in r²SCAN is typically 20 to 30% too narrow, by our tests."], "values": {"electron_mass_mₑ": 0.4, "electron_masses_by_direction_mₑ": {"in the ab plane": 0.41, "along c": 0.38}, "electron_density_of_states_mass_mₑ": 0.4, "effective_density_of_conduction_states_at_300_K_per_cm3": 6.2e+18, "conduction_bottom_at": "Γ", "distance_to_the_next_conduction_band_eV": 2.39, "hole_mass_mₑ": 6.9, "hole_masses_by_direction_mₑ": {"in the ab plane": 6.5, "along c": 7.9}, "hole_density_of_states_mass_mₑ": 9.3, "effective_density_of_valence_states_at_300_K_per_cm3": 7.1e+20, "valence_top_at": "Γ", "distance_to_the_next_valence_band_eV": 0.0}, "structure": {"cell": {"a": 5.689, "c": 14.059}, "sites": [["Mg", "3a", 0, 0, 0], ["Mg", "3a", 0, 0, 0.3768], ["Al", "3a", 0, 0, 0.6187], ["Al", "9b", 0.1711, 0.8289, 0.8309], ["O", "3a", 0, 0, 0.2385], ["O", "3a", 0, 0, 0.7529], ["O", "9b", 0.1531, 0.8469, 0.0927], ["O", "9b", 0.1731, 0.8269, 0.5744]], "relaxed_in": "r²SCAN", "starting_structure": "a calculated one from the Materials Project"}, "ground_state": {"method": "r²SCAN", "program": "dft", "energy_above_hull_meV_per_atom": 48, "magnetic_order": "none"}, "notes_on_the_results": {"notes": ["Two bands meet at the valence top, to within 5 meV.", "The remaining notes are on the crystal's structure and ground state.", "The crystal lies 48 meV per atom above another structure of this formula, a measured one (COD 9005807) in space group Fd-3m."]}, "run_times": {"this_property": ["r²SCAN single point with band energies, 2 runs (14 atoms, 4×4×4 k-mesh): 9 s (bands at 24 k-points) and 10 s (bands at 49 k-points) on 4 vCPUs (AMD EPYC).", "r²SCAN single point with band energies, 4 runs (14 atoms, 4×4×4 k-mesh): from 6 s (bands at 129 k-points) to 13 s (bands at 320 k-points) on 16 vCPUs (AMD EPYC), summing to 38 s.", "BoltzTraP2, band interpolation and Boltzmann transport (14 atoms, 6 bands, 397 irreducible k-points): 19 s on 4 vCPUs (AMD EPYC).", "Together these used 13 vCPU-minutes."]}}